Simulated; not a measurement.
{"material": "Ni₂B on β-Ga₂O₃(100)", "family": "contacts to zinc oxide and gallium oxide", "design": {"semiconductor": "beta-Ga2O3", "face": "(100)", "contact": "Ni2B"}, "name": "Ni₂B on β-Ga₂O₃(100)", "semiconductor": "beta-Ga2O3", "semiconductor_face": "(100)", "contact": "Ni2B", "contact_structure": "relaxed from COD 1511265", "contact_space_group": "I4/mcm", "spin": "none, so any magnetic order is left out", "terminating_element": null, "segregated_element": null, "method": "Periodic cells of alternating semiconductor and contact, each with two interfaces and its own orientation of the contact, which takes the strain. The learned potential PET-MAD chose each cell's endings and arrangement. The DFT code then relaxed all but the semiconductor's middle in r²SCAN (PAW, 480 eV). A barrier joins r²SCAN's Fermi level to the bulk's HSE06 band edges through the electrostatic potential in that middle. It and the interface energy are means of the cell's two interfaces. The interface energy is against the bulk semiconductor and the strained contact, whose strain energy is the learned potential's, at the chemical potentials given, which are in the middle of any range that is left free, and against the pure element for any added atoms. That with no reservoir has each cell at the potentials that favour it least, of those that the two crystals allow. A relaxation has settled once its forces are under 0.12 eV/Å and the next step promises under 0.03 eV, or once they are under 0.35 eV/Å and two steps have gained under 0.03 eV.", "check_against_measurements": {"summary": "This method failed its comparison with measurements on such contacts. Against published electron barriers of 28 contacts on ZnO and β-Ga₂O₃, it was 0.57 eV off (root mean square), and 0.28 eV too low on average. The difference between two contacts was 0.75 eV off, which is worse than the 0.25 eV of predicting none, as it makes barriers vary with the metal far more than measured ones do. Compounds and interface energies are unchecked. That comparison came before the search was made to favour stoichiometric faces, and a rerun of most of its cases was still worse than predicting none. The calculated gaps of ZnO and β-Ga₂O₃ are only 2.50 and 4.19 eV, against a measured 3.35 (as quoted in Allen's thesis, University of Canterbury, 2008) and 4.88 (as quoted by Mock et al., Physical Review B 96, 245205, 2017), so hole barriers are probably too low. So these values are this method's, and aren't known to be a real contact's.", "properties": {}}, "notes": ["with one cell, the barrier is that of the arrangement found, and another search could give a different one", "every interface is clean and at 0 K; the search lets the outer 3 to 4 Å of each crystal mix, which for a reactive metal can take up most or all of the contact, as that may be only 11 Å thick", "the search is short and can miss the lowest arrangement, and the barriers have no image lowering or band bending", "the k-mesh is shifted to leave out the zone's centre, so states at a band's very edge aren't sampled; a negative barrier means that the Fermi level lies in the band, and its size is rough", "in choosing the cells, any more or less O than a stoichiometric face has was priced at whichever end of the semiconductor's range of chemical potentials favours it least"], "caution": "Some of these results are doubtful; see the notes after them.", "electron_barrier_eV": 0.35, "hole_barrier_eV": 3.84, "hse06_band_gap_eV": 4.19, "interface_energy_J_per_m2": 2.51, "interface_energy_with_no_reservoir_J_per_m2": 2.51, "values_are": "means over the cells", "cells_without_a_result": 0, "barrier_standard_error_eV": 0.27, "barrier_standard_error_is": "from the 0.27 eV by which such a contact's cells usually scatter", "chemical_potentials_against_the_elements_eV": {"Ga": -2.61, "O": -1.74, "Ni": -0.22, "B": -0.43}, "cells": [{"contact_face": "(101)", "contact_strains_percent": [-5.7, -6.3], "area_angstrom2": 70.6, "formula": "B40Ga64Ni80O96", "electron_barrier_eV": 0.35, "hole_barrier_eV": 3.84, "interface_energy_J_per_m2": 2.51, "k_mesh": [4, 2, 1], "largest_force_eV_per_angstrom": 0.103, "relaxation_settled": true, "thickest_mixed_layer_angstrom": 0.0, "contact_atoms": 120, "contact_atoms_over_3.6_angstrom_from_the_semiconductors": 90, "structure_from_the_learned_potential": {"lattice_angstrom": [[-6.077, 0.0, 0.0], [-3.038, -11.616, 0.0], [-1.193, -2.984, 38.674]], "species": ["Ni", "Ni", "Ni", "Ni", "Ni", "B", "B", "B", "Ni", "B", "Ni", "Ni", "B", "Ni", "Ni", "Ni", "Ni", "B", "B", "Ni", "B", "B", "B", "Ni", "Ni", "Ni", "Ni", "Ni", "Ni", "Ni", "O", "O", "O", "O", "O", "O", "O", "Ga", "O", "Ga", "Ga", "Ga", "Ga", "Ga", "Ga", "Ga", "O", "O", "O", "O", "O", "O", "O", "O", "Ga", "Ga", "Ga", "Ga", "Ga", "Ga", "Ga", "Ga", "O", "O", "O", "O", "O", "O", "O", "O", "O", "O", "O", "O", "O", "O", "O", "O", "Ga", "Ga", "Ga", "Ga", "Ga", "Ga", "Ga", "Ga", "O", "O", "O", "O", "O", "O", "O", "O", "Ga", "Ga", "Ga", "Ga", "Ga", "Ga", "Ga", "Ga", "O", "O", "O", "O", "O", "O", "O", "O", "O", "O", "O", "O", "O", "O", "O", "O", "Ga", "Ga", "Ga", "Ga", "Ga", "Ga", "Ga", "Ga", "O", "O", "O", "O", "O", "O", "O", "O", "Ga", "Ga", "Ga", "Ga", "Ga", "Ga", "Ga", "Ga", "O", "O", "O", "O", "O", "O", "O", "O", "O", "O", "O", "O", "O", "O", "O", "O", "Ga", "Ga", "Ga", "Ga", "Ga", "Ga", "Ga", "Ga", "O", "O", "O", "O", "O", "O", "O", "O", "Ga", "Ga", "Ga", "Ga", "Ga", "Ga", "Ga", "O", "O", "Ga", "O", "O", "O", "O", "O", "O", "Ni", "Ni", "Ni", "Ni", "Ni", "Ni", "Ni", "B", "B", "B", "B", "Ni", "B", "Ni", "Ni", "Ni", "Ni", "Ni", "B", "B", "Ni", "Ni", "B", "B", "B", "Ni", "Ni", "Ni", "Ni", "Ni", "Ni", "Ni", "Ni", "Ni", "Ni", "B", "B", "B", "B", "B", "Ni", "Ni", "Ni", "Ni", "Ni", "Ni", "Ni", "Ni", "Ni", "Ni", "B", "B", "B", "B", "B", "Ni", "Ni", "Ni", "Ni", "Ni", "Ni", "Ni", "Ni", "Ni", "Ni", "B", "B", "B", "B", "B", "Ni", "Ni", "Ni", "Ni", "Ni", "Ni", "Ni", "Ni", "Ni", "Ni", "B", "B", "B", "B", "B", "Ni", "Ni", "Ni", "Ni", "Ni"], "cartesian_positions_angstrom": [[-3.713, -7.694, -15.302], [-6.697, -5.306, -15.314], [-3.681, -2.92, -15.191], [-6.778, -10.019, -15.197], [-0.68, -0.709, -15.169], [-1.886, -6.877, -14.997], [-4.856, -4.516, -14.997], [-4.953, -9.303, -14.716], [-6.128, -7.648, -14.836], [-1.857, -2.316, -14.686], [-3.141, -10.016, -14.712], [-2.956, -5.185, -14.753], [-4.919, -0.038, -14.652], [-3.048, -0.621, -14.541], [-6.072, -2.936, -14.609], [-4.901, -6.033, -13.719], [-8.075, -8.368, -13.6], [-3.086, -6.728, -13.524], [-6.127, -4.574, -13.489], [-4.908, -10.59, -13.069], [-6.221, -9.045, -13.425], [-3.107, -2.249, -13.354], [-3.149, -11.486, -13.353], [-1.795, -3.772, -13.12], [-4.868, -1.38, -13.032], [-4.4, -8.195, -13.003], [-7.288, -6.191, -13.068], [-4.325, -3.822, -12.992], [-1.306, -1.387, -12.895], [-7.442, -10.588, -12.923], [-7.52, -7.35, -11.034], [-7.594, -10.039, -10.998], [-4.566, -4.153, -11.011], [-1.523, -4.137, -10.98], [-4.599, -1.572, -10.945], [-4.559, -7.442, -10.995], [-1.511, -1.556, -10.92], [-2.996, -8.691, -10.917], [-4.574, -10.046, -11.026], [-6.073, -8.707, -10.866], [-3.044, -2.85, -10.834], [-6.089, -2.883, -10.77], [-4.551, -5.802, -10.095], [-1.503, -5.772, -10.033], [-4.562, -11.563, -9.971], [-7.611, -11.6, -9.971], [-3.044, -5.753, -9.055], [-6.047, -5.734, -9.039], [-6.088, -11.577, -8.977], [-3.047, -11.562, -8.964], [-3.02, -8.727, -8.981], [-6.072, -8.739, -8.946], [-3.05, -2.889, -8.915], [-6.082, -2.897, -8.879], [-4.538, -8.695, -7.898], [-7.592, -8.699, -7.884], [-1.537, -2.877, -7.835], [-4.556, -2.878, -7.83], [-3.036, -5.87, -7.056], [-6.067, -5.873, -7.055], [-3.043, -0.053, -7.016], [-0.006, -0.06, -7.011], [-4.547, -7.081, -7.045], [-7.59, -7.072, -7.058], [-1.528, -1.266, -6.984], [-4.56, -1.265, -6.984], [-4.553, -10.267, -6.908], [-1.524, -4.475, -6.91], [-4.551, -4.475, -6.901], [-7.598, -10.271, -6.902], [-3.04, -11.46, -5.06], [-6.076, -11.459, -5.061], [-6.075, -5.661, -5.081], [-3.035, -5.661, -5.078], [-3.038, -8.846, -4.931], [-6.076, -8.846, -4.931], [-6.076, -3.038, -4.931], [-3.038, -3.038, -4.931], [-7.596, -10.055, -4.864], [-4.557, -10.055, -4.864], [-4.557, -4.247, -4.864], [-1.519, -4.247, -4.864], [-6.076, -1.428, -4.054], [-3.038, -1.428, -4.054], [-6.076, -7.236, -4.054], [-3.038, -7.236, -4.054], [-4.557, -1.385, -3.02], [-1.519, -1.385, -3.02], [-4.557, -7.193, -3.02], [-7.596, -7.193, -3.02], [-7.596, -10.19, -2.931], [-4.557, -10.19, -2.931], [-4.557, -4.382, -2.931], [-1.519, -4.382, -2.931], [-6.076, -10.147, -1.897], [-3.038, -10.147, -1.897], [-3.038, -4.339, -1.897], [-6.076, -4.339, -1.897], [-4.557, -1.52, -1.087], [-1.519, -1.52, -1.087], [-4.557, -7.328, -1.087], [-7.596, -7.328, -1.087], [-3.038, -2.729, -1.02], [-6.076, -2.729, -1.02], [-3.038, -8.537, -1.02], [-6.076, -8.537, -1.02], [-3.038, -0.118, -0.913], [-6.076, -0.118, -0.913], [-3.038, -5.926, -0.913], [-6.076, -5.926, -0.913], [-4.557, -1.303, 0.913], [-1.519, -1.303, 0.913], [-4.557, -7.111, 0.913], [-7.596, -7.111, 0.913], [-7.596, -10.308, 1.02], [-4.557, -10.308, 1.02], [-4.557, -4.5, 1.02], [-1.519, -4.5, 1.02], [-6.076, -11.517, 1.087], [-3.038, -11.517, 1.087], [-3.038, -5.709, 1.087], [-6.076, -5.709, 1.087], [-4.557, -2.89, 1.897], [-1.519, -2.89, 1.897], [-4.557, -8.698, 1.897], [-7.596, -8.698, 1.897], [-3.038, -2.847, 2.931], [-6.076, -2.847, 2.931], [-3.038, -8.655, 2.931], [-6.076, -8.655, 2.931], [-3.038, -0.036, 3.02], [-6.076, -0.036, 3.02], [-3.038, -5.844, 3.02], [-6.076, -5.844, 3.02], [-4.557, -11.61, 4.054], [-7.596, -11.61, 4.054], [-1.519, -5.802, 4.054], [-4.557, -5.802, 4.054], [-3.038, -2.982, 4.864], [-6.076, -2.982, 4.864], [-3.038, -8.79, 4.864], [-6.076, -8.79, 4.864], [-1.519, -4.192, 4.931], [-4.557, -4.192, 4.931], [-7.596, -10.0, 4.931], [-4.557, -10.0, 4.931], [-1.522, -1.568, 5.078], [-4.558, -1.568, 5.081], [-7.596, -7.386, 5.063], [-4.554, -7.385, 5.062], [-6.073, -8.576, 6.903], [-6.08, -2.754, 6.9], [-3.034, -2.753, 6.909], [-3.041, -8.578, 6.911], [-3.028, -5.965, 6.988], [-6.071, -5.965, 6.986], [-3.044, -0.157, 7.055], [-6.089, -0.145, 7.046], [-4.551, -7.17, 7.012], [-7.59, -7.175, 7.017], [-4.569, -1.353, 7.053], [-1.523, -1.357, 7.054], [-6.075, -4.35, 7.828], [-3.019, -4.351, 7.834], [-6.08, -10.147, 7.884], [-3.059, -10.148, 7.903], [-4.55, -4.333, 8.878], [-1.506, -4.339, 8.911], [-7.599, -10.112, 8.948], [-4.58, -10.123, 8.984], [-4.545, -7.285, 8.967], [-7.58, -7.271, 8.978], [-4.584, -1.492, 9.036], [-1.515, -1.474, 9.052], [-6.057, -7.245, 9.974], [-3.028, -7.281, 9.975], [-3.054, -1.459, 10.033], [-6.082, -1.422, 10.09], [-4.545, -4.345, 10.77], [-1.511, -4.376, 10.828], [-7.604, -10.138, 10.867], [-3.024, -8.801, 11.026], [-3.041, -5.671, 10.918], [-4.601, -10.152, 10.923], [-3.04, -11.401, 10.993], [-6.034, -5.655, 10.946], [-3.032, -3.096, 10.971], [-6.069, -3.073, 11.002], [-6.08, -8.812, 10.997], [-6.16, -11.51, 11.058], [-3.239, -5.822, 12.895], [-6.215, -8.235, 12.921], [-6.294, -3.389, 12.986], [-3.331, -1.004, 13.036], [-3.181, -10.622, 13.006], [-5.748, -5.828, 13.035], [-2.746, -3.436, 13.117], [-4.433, -7.34, 13.355], [-1.437, -4.963, 13.352], [-7.437, -9.78, 13.426], [-4.492, -2.632, 13.475], [-2.666, -8.232, 13.083], [-1.459, -0.481, 13.515], [-5.58, -10.452, 13.603], [-5.719, -1.173, 13.708], [-4.549, -4.269, 14.605], [-7.573, -6.583, 14.542], [-1.586, -2.021, 14.742], [-5.703, -7.168, 14.654], [-2.689, -4.889, 14.685], [-4.442, -8.806, 14.713], [-7.531, -11.178, 14.83], [-2.63, -9.524, 14.724], [-5.766, -2.69, 14.989], [-2.659, -0.331, 14.991], [-3.868, -6.495, 15.17], [-6.884, -8.802, 15.197], [-6.942, -4.284, 15.188], [-3.92, -1.9, 15.292], [-3.871, -11.134, 15.301], [-5.832, -5.914, 16.399], [-2.804, -3.59, 16.428], [-5.848, -1.212, 16.497], [-5.825, -10.486, 16.499], [-2.773, -8.202, 16.426], [-7.051, -7.465, 16.808], [-4.032, -5.161, 16.792], [-0.987, -2.83, 16.736], [-4.019, -0.466, 16.818], [-4.009, -9.752, 16.841], [-5.196, -8.165, 16.958], [-2.167, -5.868, 16.88], [-5.21, -3.548, 16.902], [-2.178, -1.212, 16.966], [-8.248, -10.488, 17.017], [-4.028, -6.61, 18.23], [-7.086, -4.307, 18.194], [-4.055, -1.992, 18.214], [-4.052, -11.275, 18.237], [-7.067, -8.93, 18.242], [-5.23, -9.648, 18.423], [-2.184, -7.311, 18.364], [-5.242, -5.009, 18.376], [-2.213, -2.714, 18.379], [-5.251, -0.387, 18.425], [-3.408, -8.903, 18.72], [-6.45, -6.584, 18.714], [-3.433, -4.28, 18.714], [-6.485, -1.979, 18.717], [-6.466, -11.256, 18.728], [-5.327, -8.206, 19.951], [-2.303, -5.903, 19.959], [-5.363, -3.601, 19.958], [-2.328, -1.285, 19.947], [-8.383, -10.547, 19.937], [-6.56, -9.801, 20.239], [-3.521, -7.472, 20.285], [-6.57, -5.177, 20.297], [-3.553, -2.877, 20.311], [-0.507, -0.54, 20.246], [-4.72, -10.528, 20.423], [-7.755, -8.194, 20.449], [-4.726, -5.879, 20.477], [-1.709, -3.576, 20.44], [-4.746, -1.256, 20.422], [-3.556, -8.975, 21.694], [-6.602, -6.639, 21.765], [-3.57, -4.317, 21.792], [-6.616, -2.02, 21.712], [-6.601, -11.314, 21.646], [-1.725, -0.434, 21.822], [-7.792, -9.724, 21.844], [-4.75, -7.359, 21.934], [-1.704, -5.025, 21.88], [-4.761, -2.719, 21.861], [-9.024, -11.315, 22.169], [-5.958, -8.979, 22.169], [-2.934, -6.594, 22.243], [-5.982, -4.269, 22.276], [-2.963, -1.98, 22.247]]}, "structure_relaxed_in_r2scan": {"lattice_angstrom": [[-6.077, 0.0, 0.0], [-3.038, -11.616, 0.0], [-1.05, -3.017, 38.708]], "species": ["Ni", "Ni", "Ni", "Ni", "Ni", "B", "B", "B", "Ni", "B", "Ni", "Ni", "B", "Ni", "Ni", "Ni", "Ni", "B", "B", "Ni", "B", "B", "B", "Ni", "Ni", "Ni", "Ni", "Ni", "Ni", "Ni", "O", "O", "O", "O", "O", "O", "O", "Ga", "O", "Ga", "Ga", "Ga", "Ga", "Ga", "Ga", "Ga", "O", "O", "O", "O", "O", "O", "O", "O", "Ga", "Ga", "Ga", "Ga", "Ga", "Ga", "Ga", "Ga", "O", "O", "O", "O", "O", "O", "O", "O", "O", "O", "O", "O", "O", "O", "O", "O", "Ga", "Ga", "Ga", "Ga", "Ga", "Ga", "Ga", "Ga", "O", "O", "O", "O", "O", "O", "O", "O", "Ga", "Ga", "Ga", "Ga", "Ga", "Ga", "Ga", "Ga", "O", "O", "O", "O", "O", "O", "O", "O", "O", "O", "O", "O", "O", "O", "O", "O", "Ga", "Ga", "Ga", "Ga", "Ga", "Ga", "Ga", "Ga", "O", "O", "O", "O", "O", "O", "O", "O", "Ga", "Ga", "Ga", "Ga", "Ga", "Ga", "Ga", "Ga", "O", "O", "O", "O", "O", "O", "O", "O", "O", "O", "O", "O", "O", "O", "O", "O", "Ga", "Ga", "Ga", "Ga", "Ga", "Ga", "Ga", "Ga", "O", "O", "O", "O", "O", "O", "O", "O", "Ga", "Ga", "Ga", "Ga", "Ga", "Ga", "Ga", "O", "O", "Ga", "O", "O", "O", "O", "O", "O", "Ni", "Ni", "Ni", "Ni", "Ni", "Ni", "Ni", "B", "B", "B", "B", "Ni", "B", "Ni", "Ni", "Ni", "Ni", "Ni", "B", "B", "Ni", "Ni", "B", "B", "B", "Ni", "Ni", "Ni", "Ni", "Ni", "Ni", "Ni", "Ni", "Ni", "Ni", "B", "B", "B", "B", "B", "Ni", "Ni", "Ni", "Ni", "Ni", "Ni", "Ni", "Ni", "Ni", "Ni", "B", "B", "B", "B", "B", "Ni", "Ni", "Ni", "Ni", "Ni", "Ni", "Ni", "Ni", "Ni", "Ni", "B", "B", "B", "B", "B", "Ni", "Ni", "Ni", "Ni", "Ni", "Ni", "Ni", "Ni", "Ni", "Ni", "B", "B", "B", "B", "B", "Ni", "Ni", "Ni", "Ni", "Ni"], "cartesian_positions_angstrom": [[-3.782, -7.605, -15.332], [-6.777, -5.215, -15.367], [-3.731, -2.867, -15.263], [-6.834, -9.938, -15.221], [-0.73, -0.586, -15.238], [-1.941, -6.816, -15.051], [-4.936, -4.443, -15.053], [-5.002, -9.208, -14.799], [-6.184, -7.569, -14.863], [-1.896, -2.173, -14.871], [-3.178, -9.911, -14.765], [-3.066, -5.171, -14.847], [-4.968, 0.047, -14.723], [-3.108, -0.55, -14.625], [-6.093, -2.827, -14.706], [-4.979, -5.961, -13.743], [-8.107, -8.287, -13.588], [-3.158, -6.671, -13.553], [-6.178, -4.45, -13.542], [-4.968, -10.548, -13.209], [-6.262, -8.988, -13.453], [-3.152, -2.168, -13.444], [-3.196, -11.425, -13.431], [-1.894, -3.679, -13.467], [-4.899, -1.296, -13.093], [-4.43, -8.172, -13.053], [-7.359, -6.063, -13.191], [-4.346, -3.762, -13.05], [-1.325, -1.355, -12.997], [-7.484, -10.544, -12.967], [-7.537, -7.412, -10.918], [-7.581, -10.052, -10.967], [-4.546, -4.169, -10.98], [-1.49, -4.154, -10.861], [-4.587, -1.611, -10.932], [-4.564, -7.449, -10.947], [-1.484, -1.581, -10.947], [-3.003, -8.704, -10.906], [-4.574, -10.032, -10.973], [-6.069, -8.719, -10.813], [-3.008, -2.896, -10.841], [-6.072, -2.919, -10.74], [-4.542, -5.811, -10.069], [-1.496, -5.802, -9.992], [-4.552, -11.589, -9.991], [-7.601, -11.631, -9.977], [-3.044, -5.771, -9.0], [-6.033, -5.761, -8.986], [-6.075, -11.604, -8.964], [-3.04, -11.591, -8.953], [-3.023, -8.742, -8.931], [-6.066, -8.753, -8.882], [-3.037, -2.885, -8.886], [-6.063, -2.892, -8.837], [-4.532, -8.698, -7.873], [-7.595, -8.698, -7.868], [-1.526, -2.881, -7.833], [-4.536, -2.877, -7.819], [-3.033, -5.879, -7.046], [-6.059, -5.884, -7.045], [-3.034, -0.063, -7.02], [0.001, -0.071, -7.016], [-4.542, -7.096, -6.976], [-7.588, -7.082, -6.997], [-1.52, -1.278, -6.943], [-4.55, -1.272, -6.936], [-4.55, -10.279, -6.872], [-1.518, -4.478, -6.876], [-4.545, -4.475, -6.865], [-7.595, -10.278, -6.87], [-3.037, -11.455, -5.032], [-6.074, -11.453, -5.033], [-6.073, -5.653, -5.048], [-3.032, -5.652, -5.043], [-3.038, -8.846, -4.931], [-6.076, -8.846, -4.931], [-6.076, -3.038, -4.931], [-3.038, -3.038, -4.931], [-7.596, -10.055, -4.864], [-4.557, -10.055, -4.864], [-4.557, -4.247, -4.864], [-1.519, -4.247, -4.864], [-6.076, -1.428, -4.054], [-3.038, -1.428, -4.054], [-6.076, -7.236, -4.054], [-3.038, -7.236, -4.054], [-4.557, -1.385, -3.02], [-1.519, -1.385, -3.02], [-4.557, -7.193, -3.02], [-7.596, -7.193, -3.02], [-7.596, -10.19, -2.931], [-4.557, -10.19, -2.931], [-4.557, -4.382, -2.931], [-1.519, -4.382, -2.931], [-6.076, -10.147, -1.897], [-3.038, -10.147, -1.897], [-3.038, -4.339, -1.897], [-6.076, -4.339, -1.897], [-4.557, -1.52, -1.087], [-1.519, -1.52, -1.087], [-4.557, -7.328, -1.087], [-7.596, -7.328, -1.087], [-3.038, -2.729, -1.02], [-6.076, -2.729, -1.02], [-3.038, -8.537, -1.02], [-6.076, -8.537, -1.02], [-3.038, -0.118, -0.913], [-6.076, -0.118, -0.913], [-3.038, -5.926, -0.913], [-6.076, -5.926, -0.913], [-4.557, -1.303, 0.913], [-1.519, -1.303, 0.913], [-4.557, -7.111, 0.913], [-7.596, -7.111, 0.913], [-7.596, -10.308, 1.02], [-4.557, -10.308, 1.02], [-4.557, -4.5, 1.02], [-1.519, -4.5, 1.02], [-6.076, -11.517, 1.087], [-3.038, -11.517, 1.087], [-3.038, -5.709, 1.087], [-6.076, -5.709, 1.087], [-4.557, -2.89, 1.897], [-1.519, -2.89, 1.897], [-4.557, -8.698, 1.897], [-7.596, -8.698, 1.897], [-3.038, -2.847, 2.931], [-6.076, -2.847, 2.931], [-3.038, -8.655, 2.931], [-6.076, -8.655, 2.931], [-3.038, -0.036, 3.02], [-6.076, -0.036, 3.02], [-3.038, -5.844, 3.02], [-6.076, -5.844, 3.02], [-4.557, -11.61, 4.054], [-7.596, -11.61, 4.054], [-1.519, -5.802, 4.054], [-4.557, -5.802, 4.054], [-3.038, -2.982, 4.864], [-6.076, -2.982, 4.864], [-3.038, -8.79, 4.864], [-6.076, -8.79, 4.864], [-1.519, -4.192, 4.931], [-4.557, -4.192, 4.931], [-7.596, -10.0, 4.931], [-4.557, -10.0, 4.931], [-1.527, -1.577, 5.043], [-4.564, -1.576, 5.047], [-7.601, -7.393, 5.031], [-4.561, -7.391, 5.03], [-6.081, -8.566, 6.869], [-6.092, -2.752, 6.863], [-3.043, -2.751, 6.874], [-3.051, -8.566, 6.872], [-3.043, -5.951, 6.938], [-6.089, -5.956, 6.933], [-3.054, -0.145, 6.995], [-6.099, -0.133, 6.974], [-4.563, -7.158, 7.013], [-7.605, -7.165, 7.018], [-4.58, -1.344, 7.042], [-1.531, -1.349, 7.045], [-6.101, -4.351, 7.814], [-3.037, -4.349, 7.829], [-6.087, -10.146, 7.866], [-3.074, -10.147, 7.874], [-4.575, -4.337, 8.835], [-1.524, -4.343, 8.879], [-7.616, -10.092, 8.882], [-4.585, -10.104, 8.931], [-4.564, -7.256, 8.95], [-7.605, -7.244, 8.96], [-4.609, -1.472, 8.981], [-1.521, -1.46, 8.997], [-6.08, -7.217, 9.973], [-3.05, -7.259, 9.986], [-3.07, -1.429, 9.986], [-6.098, -1.417, 10.065], [-4.566, -4.312, 10.738], [-1.554, -4.335, 10.83], [-7.619, -10.127, 10.813], [-3.036, -8.812, 10.972], [-3.076, -5.649, 10.936], [-4.608, -10.142, 10.908], [-3.045, -11.396, 10.94], [-6.055, -5.618, 10.924], [-3.07, -3.077, 10.856], [-6.091, -3.059, 10.972], [-6.106, -8.794, 10.966], [-6.154, -11.442, 10.925], [-3.269, -5.841, 12.981], [-6.228, -8.267, 12.958], [-6.328, -3.432, 13.034], [-3.323, -1.12, 13.174], [-3.212, -10.631, 13.055], [-5.77, -5.898, 13.088], [-2.713, -3.512, 13.425], [-4.439, -7.386, 13.418], [-1.445, -5.022, 13.428], [-7.454, -9.821, 13.448], [-4.5, -2.732, 13.532], [-2.661, -8.258, 13.212], [-1.447, -0.516, 13.544], [-5.609, -10.518, 13.588], [-5.704, -1.228, 13.727], [-4.581, -4.357, 14.691], [-7.566, -6.635, 14.618], [-1.543, -2.022, 14.828], [-5.707, -7.239, 14.713], [-2.704, -5.006, 14.844], [-4.46, -8.892, 14.755], [-7.536, -11.239, 14.854], [-2.638, -9.6, 14.801], [-5.746, -2.744, 15.037], [-2.664, -0.375, 15.044], [-3.871, -6.595, 15.222], [-6.885, -8.864, 15.211], [-6.95, -4.318, 15.246], [-3.905, -1.972, 15.352], [-3.863, -11.201, 15.327], [-5.814, -5.94, 16.433], [-2.776, -3.608, 16.488], [-5.82, -1.242, 16.525], [-5.811, -10.51, 16.508], [-2.754, -8.234, 16.457], [-7.031, -7.49, 16.818], [-4.001, -5.185, 16.773], [-0.955, -2.849, 16.791], [-3.99, -0.49, 16.835], [-3.989, -9.779, 16.843], [-5.177, -8.192, 16.974], [-2.137, -5.891, 16.912], [-5.185, -3.583, 16.96], [-2.148, -1.234, 17.015], [-8.223, -10.511, 17.025], [-4.008, -6.634, 18.229], [-7.071, -4.336, 18.234], [-4.036, -2.014, 18.236], [-4.024, -11.288, 18.252], [-7.049, -8.955, 18.254], [-5.215, -9.674, 18.46], [-2.174, -7.344, 18.432], [-5.229, -5.042, 18.455], [-2.197, -2.738, 18.461], [-5.228, -0.402, 18.466], [-3.387, -8.938, 18.729], [-6.427, -6.627, 18.716], [-3.414, -4.316, 18.725], [-6.454, -2.001, 18.733], [-6.437, -11.281, 18.737], [-5.281, -8.198, 19.961], [-2.244, -5.881, 19.971], [-5.306, -3.571, 19.98], [-2.272, -1.26, 19.965], [-8.337, -10.533, 19.957], [-6.508, -9.797, 20.229], [-3.461, -7.461, 20.233], [-6.505, -5.155, 20.24], [-3.484, -2.854, 20.264], [-0.444, -0.524, 20.234], [-4.673, -10.527, 20.44], [-7.699, -8.185, 20.458], [-4.663, -5.862, 20.462], [-1.65, -3.563, 20.466], [-4.686, -1.243, 20.44], [-3.508, -8.967, 21.678], [-6.548, -6.617, 21.733], [-3.52, -4.308, 21.784], [-6.556, -2.006, 21.722], [-6.549, -11.304, 21.669], [-1.667, -0.419, 21.85], [-7.743, -9.71, 21.86], [-4.702, -7.353, 21.902], [-1.655, -5.014, 21.922], [-4.701, -2.706, 21.879], [-8.96, -11.306, 22.19], [-5.911, -8.962, 22.17], [-2.879, -6.595, 22.207], [-5.916, -4.259, 22.261], [-2.901, -1.962, 22.24]]}}], "notes_on_the_results": {"notes": ["the valence edge is the highest level on the k-mesh, without spin–orbit coupling, so the gap and the hole barrier may be a little over this method's converged values"]}, "run_times": ["structure search with the learned potential PET-MAD (280 atoms): 1,647 s on 16 vCPUs (AMD EPYC).", "r²SCAN relaxation (280 atoms): 1,006 s on 16 vCPUs (AMD EPYC).", "r²SCAN single point (280 atoms): 1,594 s on 16 vCPUs (AMD EPYC)."]}